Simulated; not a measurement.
{"property": "binding energies and charge levels of a defect pair", "host": "In₀.₅Ga₀.₅As, with In and Ga in alternate (001) planes (the real alloy is mostly random)", "formula": "InGaAs2", "space_group": "P-4m2", "defect": "Be on a site of Ga next to Si on a site of Ga", "symbol": "Be_Ga–Si_Ga", "method": "The defects' values and the gaps are calculated by DFT, and not measured. The main ones are the hybrid HSE06's, with r²SCAN's beside them where those were obtained. The program is the DFT code, a plane-wave PAW code, at 420 eV, with one mean-value k-point in each supercell. In every functional the cell is held at r²SCAN's lattice, and the host's sites and the distances between them are r²SCAN's. At each charge r²SCAN relaxed many starts in the small cell (sites, bonds made or broken, spins and random moves), and the best of those in the main cell. HSE06 then relaxed the best few at the charges that might be stable, with further starts where a carrier might settle on one atom. In the main cell the lowest states' energies add r²SCAN's change from that k-point to a 2×2×2 mesh. Charged cells have Kumagai and Oba's correction (Phys. Rev. B 89, 195205), by our own code, with the static permittivity. Band edges are the perfect crystal's in the same functional, a hybrid's from a coarse mesh plus r²SCAN's change to a fine one, and they aren't shifted to the measured gap. As a check of the size, r²SCAN's lowest structures were relaxed again in the large cell. There is no spin–orbit coupling, dispersion term or vibrational energy. Each run's spin is collinear and fixed. Open shells with no net spin were tried only on dangling bonds in a covalent crystal, or where some moments had turned over by themselves. Holes on separate anions were mostly tried only with parallel spins, so their net spin is undecided.", "known_error": "Against 60 measured levels of pairs, most of them in Si and none a deep one in an oxide, this method's HSE06 missed by 0.09 eV on average and by at most 0.42, so close levels or spins may be in the wrong order, and 14 of the 60 came out metastable or at or beyond a band's edge. Against 18 measured binding energies HSE06 missed by 0.21 eV on average and by at most 0.74, nearly always binding too strongly. Other functionals' values weren't checked against measurements. Levels in wide-gap oxides and nitrides are probably less sure, since they move with the share of exact exchange. The large cell moved about 95% of r²SCAN's levels and bindings by 0.09 eV or less, though it tends to move a layered host's further. Searching 61 defects again, with three times the random moves, found a lower state in HSE06 for 5 of them, by 0.2 to 0.5 eV, and at 7 of 183 stable charges.", "definitions": "The two parts are nearest neighbours of their kinds of site, and an interstitial lies beside its partner or on an atom beside it. A binding energy is the separate parts' energy less the pair's, so it's positive where they attract. At a fixed charge the parts share it in the cheapest way that their counted states allow, which may leave a hole (h⁺) or an electron (e⁻) to the crystal. At a given Fermi level each has its own stable charge, and electrons come and go at that level. A neutral defect is the lowest of its neutral state and its charged ones with their carriers given to the crystal, at the band's edge or self-trapped. Each charge has the lowest sites, shape and spin that were found for it, so a level may join states on unlike sites. Levels are thermodynamic. Stable charges, structures and unlabelled values are HSE06's. A level at or just beyond an edge is of a localised state, and may lie inside the real gap, above all where HSE06's is too narrow. Another functional's values are for the same charges, from its own valence band, and may lie outside its own gap. They're left out where no such state was obtained in it, or its lowest isn't counted. A state isn't counted if a carrier has over 30% of its weight spread on the far half of the atoms, so shallow, hydrogen-like levels are missing, and such a donor or acceptor shows as charged across the gap. Nor is one in which the host breaks down at an extreme charge, by joining its anions with more holes than the parts bring or by further atoms leaving their sites, though most that have a milder charge's shape do count, as do most pairs with v_O at +2. Such states weren't searched in full. A state's energy is its cell's less the perfect cell's, with its electrons exchanged at the valence band's top and no reservoir for its atoms. Its nearest atoms are in Å from its middle. An atom's moment is the spin in its share of the cell, which can be a neighbour's dangling bond's. A small v is a vacancy.", "notes_with_values_in_HSE06_unless_they_name_another_method": ["Some of these results are doubtful; see the notes after them."], "band_gap_eV": {"HSE06": 0.63, "r2SCAN": 0.29}, "binding_energies": {"at_fixed_charge": [{"reaction": "Be_Ga(-1) + Si_Ga(+1) → Be_Ga–Si_Ga(0)", "binding_eV": {"HSE06": 0.25, "r2SCAN": 0.25, "r2SCAN_in_the_large_cell": 0.24}}], "by_fermi_level_in_HSE06": [{"fermi_level": "the valence band's top", "reaction": "Be_Ga(-1) + Si_Ga(+1) → Be_Ga–Si_Ga(0)", "binding_eV": {"HSE06": 0.25}}, {"fermi_level": "mid-gap", "reaction": "Be_Ga(-1) + Si_Ga(+1) → Be_Ga–Si_Ga(0)", "binding_eV": {"HSE06": 0.25}}, {"fermi_level": "the conduction band's bottom", "reaction": "Be_Ga(-1) + Si_Ga(+1) → Be_Ga–Si_Ga(0)", "binding_eV": {"HSE06": 0.25}}], "between_neutral_defects_in_HSE06": {"binding_eV": {"HSE06": 0.88}, "with_their_carriers_in_the_crystal": ["Be_Ga(-1)", "Si_Ga(+1)"]}, "further_apart_in_r2SCAN": {"charge": 0, "about": "Some pairings beyond nearest neighbours, on the nearest pair's kinds of site, each relaxed once at its spin, with no search. A negative energy means that it's bound more strongly.", "pairings": [{"sites_apart_Å": 5.87, "energy_above_the_nearest_pair_eV": {"r2SCAN": 0.05}}, {"sites_apart_Å": 5.92, "energy_above_the_nearest_pair_eV": {"r2SCAN": 0.05}}]}}, "stable_charges_in_HSE06": [0], "charge_transition_levels": [], "parts_alone": {"Be_Ga": {"stable_charges_in_HSE06": [-1], "charge_transition_levels": []}, "Si_Ga": {"stable_charges_in_HSE06": [1], "charge_transition_levels": []}}, "states": [{"method": "HSE06, with r²SCAN's change to the finer mesh in its energy", "charge": 0, "stable_for_fermi_levels_eV": [0.0, 0.63], "net_spin_μB": 0, "structure": "One Si lies on a 4-fold site of Ga, with 4 As at 2.40 to 2.42 Å. One Be lies on a 4-fold site of Ga, with 4 As at 2.30 to 2.39 Å. Those two atoms are 4.09 Å apart.", "energy_eV": {"HSE06": 6839.029}, "of_which_Kumagai_Oba_correction_eV": 0, "nearest_atoms": ["Si 0.00 2.05 0.03", "Be 0.00 -2.05 -0.03", "As -1.95 -2.06 -1.26", "As 1.95 -2.06 -1.26", "As 0.00 -3.97 1.28", "As 0.00 -0.03 1.25", "As 2.00 2.09 -1.32", "As -2.00 2.09 -1.32", "As 0.00 4.08 1.34"]}], "search": {"charges_tried": [-2, -1, 0, 1, 2], "r2SCAN_relaxations_in_the_small_cell": 248, "r2SCAN_relaxations_in_the_main_cell": 11, "HSE06_relaxations": 1}, "host_crystal": {"lattice": "relaxed in r²SCAN", "primitive_cell_Å": ["4.1527 0.0000 0.0000", "0.0000 4.1527 0.0000", "0.0000 0.0000 5.9236"], "atoms_Å": ["In 0.0000 0.0000 0.0000", "Ga 2.0764 2.0764 2.9618", "As 0.0000 2.0764 1.5987", "As 2.0764 0.0000 4.3249"], "static_permittivity_in_r2SCAN_xx_yy_zz": [13.7, 13.7, 13.3], "supercells": {"small": {"atoms": 64, "nearest_image_Å": 11.7}, "main": {"atoms": 216, "nearest_image_Å": 17.6, "matrix": [[3, -3, 0], [3, 3, 0], [0, 0, 3]], "k_point": [0.23, -0.23, -0.25]}, "large": {"atoms": 408, "nearest_image_Å": 24.2}}}, "notes_on_the_results": {"notes_with_values_in_HSE06_unless_they_name_another_method": ["Be_Ga–Si_Ga(0) is metastable: in r²SCAN the same atoms are 0.12 eV lower as another defect, which isn't counted and wasn't itself searched. There: One In lies on a 4-fold site of Ga, with 4 As at 2.61 to 2.71 Å. One Be lies on a 4-fold site of Ga, with 4 As at 2.30 to 2.33 Å. One Si lies on a 4-fold site of In, with 4 As at 2.39 to 2.42 Å."]}, "run_times": ["search of many r²SCAN relaxations, four at a time, in the small cell, 9 runs (64 atoms): 1,431 to 2,925 s each on 16 vCPUs (AMD EPYC).", "r²SCAN relaxation, in the main cell, 14 runs: 7 to 19 s each on one H100.", "HSE06 band edges, in the primitive cell (4 atoms): 13 s on 32 vCPUs (AMD EPYC).", "r²SCAN band edges, in the primitive cell, 2 runs (4 atoms): 5 to 14 s each on 32 vCPUs (AMD EPYC).", "HSE06 relaxation, in the main cell, 2 runs: 20 to 21 s each on one H100.", "r²SCAN single point, in the main cell on 2×2×2 k-points, 7 runs: 12 to 13 s each on one H100.", "r²SCAN single point, in the main cell: 5 s on one H100.", "r²SCAN relaxation, in the large cell, 2 runs: 15 to 18 s each on one H100."]}